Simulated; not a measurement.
{"series": "recombinative desorption, as the reaction changes (crystal: Si; face: (001)-2×1 with rebonded SB steps; cover of the other sites: H; site: the two atoms of the upper terrace's last dimer; site's atoms: Ge and Ge)", "what_changes": "the reaction", "about": "These values are gathered from the members' own records, and the series may have further members that aren't given here. A pair of members is compared in the methods that have both. The methods disagree on it if two put it in opposite orders, each by more than any stated margin, and it's otherwise too close to tell if one is within that margin. Signs are counted likewise. A percentage is null where the mean size is within the margin. Agreement between methods doesn't show that they're right.", "quantities": [{"quantity": "the barrier from the lowest earlier minimum on the surface to the saddle, in eV", "methods_and_checks": ["Plane-wave PAW DFT on slabs in the DFT code, with no zero-point terms. A learned potential proposed the structures, r²SCAN+rVV10 converged them, and any other method is a single point on those. This sort of step missed our check against measurements. Against 6 measured barriers to the desorption of H₂ from Si, Ge and diamond, and of HCl and HBr from Ge, with zero-point terms added and the lowest of our mechanisms for each, r²SCAN+rVV10 was off by 0.33 eV on average (15% of their mean size), and too high in 4. On the same structures the error was 0.34 eV (15%) in HSE06-D3(BJ), 0.43 eV (19%) in rev-vdW-DF2, 0.49 eV (21%) in RPBE. Of 8 differences over 0.3 eV between those cases, r²SCAN+rVV10 had the right sign in 8, and was off by 0.63 eV (39%) on average. Most of the references rest on desorption peaks with an assumed prefactor, and are uncertain by about 15%. The largest misses, on diamond, are each for one mechanism. RPBE has no dispersion term, so can put a state that dispersion binds, as it does a large adsorbed molecule, far too high. The methods' agreement is therefore also counted without it. A value “on a cluster” is a hybrid's on the slab, corrected to the named method on a cluster that is cut from it, and so isn't independent of that hybrid's."], "members": [{"member": "Br* + H* → HBr(g), at the two atoms of the upper terrace's last dimer (Ge–Br and Ge–H)", "note": "Its own record lists a doubt. Its saddle is very loose, or another motion's.", "r²SCAN+rVV10": 2.07, "CCSD(T) on a cluster": 2.03, "HSE06-D3(BJ)": 2.02, "rev-vdW-DF2": 1.74, "RPBE": 1.73, "ωB97M-V on a cluster": 2.07}, {"member": "CH₃* + H* → CH₄(g), at the two atoms of the upper terrace's last dimer (Ge–CH₃ and Ge–H)", "r²SCAN+rVV10": 2.36, "CCSD(T) on a cluster": 2.62, "HSE06-D3(BJ)": 2.41, "rev-vdW-DF2": 2.14, "RPBE": 2.18, "ωB97M-V on a cluster": 2.7}, {"member": "Cl* + H* → HCl(g), at the two atoms of the upper terrace's last dimer (Ge–Cl and Ge–H)", "note": "The path rises with no saddle."}, {"member": "H* + H* → H₂(g), at the two atoms of the upper terrace's last dimer (Ge–H and Ge–H)", "r²SCAN+rVV10": 2.08, "CCSD(T) on a cluster": 2.34, "HSE06-D3(BJ)": 2.12, "rev-vdW-DF2": 1.79, "RPBE": 1.83, "ωB97M-V on a cluster": 2.44}], "agreement": {"margin": 0.03, "all methods but CCSD(T) on a cluster and RPBE and ωB97M-V on a cluster": {"on_each_member's_sign": {"agree": 3, "disagree": 0}, "on_each_pair's_order": {"agree": 2, "disagree": 0, "too_close_to_tell": 1}}, "all methods": {"on_each_member's_sign": {"agree": 3, "disagree": 0}, "on_each_pair's_order": {"agree": 2, "disagree": 0, "too_close_to_tell": 1}}, "HSE06-D3(BJ) against r²SCAN+rVV10": {"on_each_member's_sign": {"agree": 3, "disagree": 0}, "on_each_pair's_order": {"agree": 2, "disagree": 0, "too_close_to_tell": 1}, "mean_difference": 0.0133, "mean_absolute_difference_as_percent_of_the_mean_size": 2.2, "mean_absolute_difference_in_changes_between_members_as_percent_of_their_mean_size": 34.5}, "rev-vdW-DF2 against r²SCAN+rVV10": {"on_each_member's_sign": {"agree": 3, "disagree": 0}, "on_each_pair's_order": {"agree": 2, "disagree": 0, "too_close_to_tell": 1}, "mean_difference": -0.28, "mean_absolute_difference_as_percent_of_the_mean_size": 12.9, "mean_absolute_difference_in_changes_between_members_as_percent_of_their_mean_size": 37.9}, "CCSD(T) on a cluster against r²SCAN+rVV10": {"on_each_member's_sign": {"agree": 3, "disagree": 0}, "on_each_pair's_order": {"agree": 2, "disagree": 0, "too_close_to_tell": 1}, "mean_difference": 0.16, "mean_absolute_difference_as_percent_of_the_mean_size": 8.6, "mean_absolute_difference_in_changes_between_members_as_percent_of_their_mean_size": 103.4}, "RPBE against r²SCAN+rVV10": {"on_each_member's_sign": {"agree": 3, "disagree": 0}, "on_each_pair's_order": {"agree": 2, "disagree": 0, "too_close_to_tell": 1}, "mean_difference": -0.257, "mean_absolute_difference_as_percent_of_the_mean_size": 11.8, "mean_absolute_difference_in_changes_between_members_as_percent_of_their_mean_size": 55.2}, "ωB97M-V on a cluster against r²SCAN+rVV10": {"on_each_member's_sign": {"agree": 3, "disagree": 0}, "on_each_pair's_order": {"agree": 2, "disagree": 0, "too_close_to_tell": 1}, "mean_difference": 0.233, "mean_absolute_difference_as_percent_of_the_mean_size": 10.8, "mean_absolute_difference_in_changes_between_members_as_percent_of_their_mean_size": 124.1}}}, {"quantity": "the largest rise on the whole way from the reactants to the products, any desorption included, in eV", "methods_and_checks": ["Plane-wave PAW DFT on slabs in the DFT code, with no zero-point terms. A learned potential proposed the structures, r²SCAN+rVV10 converged them, and any other method is a single point on those. This sort of step missed our check against measurements. Against 6 measured barriers to the desorption of H₂ from Si, Ge and diamond, and of HCl and HBr from Ge, with zero-point terms added and the lowest of our mechanisms for each, r²SCAN+rVV10 was off by 0.33 eV on average (15% of their mean size), and too high in 4. On the same structures the error was 0.34 eV (15%) in HSE06-D3(BJ), 0.43 eV (19%) in rev-vdW-DF2, 0.49 eV (21%) in RPBE. Of 8 differences over 0.3 eV between those cases, r²SCAN+rVV10 had the right sign in 8, and was off by 0.63 eV (39%) on average. Most of the references rest on desorption peaks with an assumed prefactor, and are uncertain by about 15%. The largest misses, on diamond, are each for one mechanism. RPBE has no dispersion term, so can put a state that dispersion binds, as it does a large adsorbed molecule, far too high. The methods' agreement is therefore also counted without it. A value “on a cluster” is a hybrid's on the slab, corrected to the named method on a cluster that is cut from it, and so isn't independent of that hybrid's."], "members": [{"member": "Br* + H* → HBr(g), at the two atoms of the upper terrace's last dimer (Ge–Br and Ge–H)", "note": "Its own record lists a doubt.", "r²SCAN+rVV10": 2.35, "CCSD(T) on a cluster": 2.29, "HSE06-D3(BJ)": 2.36, "rev-vdW-DF2": 2.02, "RPBE": 1.73, "ωB97M-V on a cluster": 2.43}, {"member": "CH₃* + H* → CH₄(g), at the two atoms of the upper terrace's last dimer (Ge–CH₃ and Ge–H)", "r²SCAN+rVV10": 2.36, "CCSD(T) on a cluster": 2.62, "HSE06-D3(BJ)": 2.41, "rev-vdW-DF2": 2.14, "RPBE": 2.18, "ωB97M-V on a cluster": 2.7}, {"member": "Cl* + H* → HCl(g), at the two atoms of the upper terrace's last dimer (Ge–Cl and Ge–H)", "note": "No saddle was found.", "r²SCAN+rVV10": 2.18, "CCSD(T) on a cluster": 2.08, "HSE06-D3(BJ)": 2.15, "rev-vdW-DF2": 1.85, "RPBE": 1.58, "ωB97M-V on a cluster": 2.25}, {"member": "H* + H* → H₂(g), at the two atoms of the upper terrace's last dimer (Ge–H and Ge–H)", "r²SCAN+rVV10": 2.08, "CCSD(T) on a cluster": 2.34, "HSE06-D3(BJ)": 2.12, "rev-vdW-DF2": 1.79, "RPBE": 1.83, "ωB97M-V on a cluster": 2.44}], "agreement": {"margin": 0.03, "all methods but CCSD(T) on a cluster and RPBE and ωB97M-V on a cluster": {"on_each_member's_sign": {"agree": 4, "disagree": 0}, "on_each_pair's_order": {"agree": 4, "disagree": 0, "too_close_to_tell": 2}}, "all methods": {"on_each_member's_sign": {"agree": 4, "disagree": 0}, "on_each_pair's_order": {"agree": 3, "disagree": 2, "too_close_to_tell": 1}}, "HSE06-D3(BJ) against r²SCAN+rVV10": {"on_each_member's_sign": {"agree": 4, "disagree": 0}, "on_each_pair's_order": {"agree": 4, "disagree": 0, "too_close_to_tell": 2}, "mean_difference": 0.0175, "mean_absolute_difference_as_percent_of_the_mean_size": 1.4, "mean_absolute_difference_in_changes_between_members_as_percent_of_their_mean_size": 26.7}, "rev-vdW-DF2 against r²SCAN+rVV10": {"on_each_member's_sign": {"agree": 4, "disagree": 0}, "on_each_pair's_order": {"agree": 5, "disagree": 0, "too_close_to_tell": 1}, "mean_difference": -0.292, "mean_absolute_difference_as_percent_of_the_mean_size": 13.0, "mean_absolute_difference_in_changes_between_members_as_percent_of_their_mean_size": 36.6}, "CCSD(T) on a cluster against r²SCAN+rVV10": {"on_each_member's_sign": {"agree": 4, "disagree": 0}, "on_each_pair's_order": {"agree": 3, "disagree": 2, "too_close_to_tell": 1}, "mean_difference": 0.09, "mean_absolute_difference_as_percent_of_the_mean_size": 7.6, "mean_absolute_difference_in_changes_between_members_as_percent_of_their_mean_size": 138.6}, "RPBE against r²SCAN+rVV10": {"on_each_member's_sign": {"agree": 4, "disagree": 0}, "on_each_pair's_order": {"agree": 3, "disagree": 2, "too_close_to_tell": 1}, "mean_difference": -0.412, "mean_absolute_difference_as_percent_of_the_mean_size": 18.4, "mean_absolute_difference_in_changes_between_members_as_percent_of_their_mean_size": 165.3}, "ωB97M-V on a cluster against r²SCAN+rVV10": {"on_each_member's_sign": {"agree": 4, "disagree": 0}, "on_each_pair's_order": {"agree": 3, "disagree": 1, "too_close_to_tell": 2}, "mean_difference": 0.213, "mean_absolute_difference_as_percent_of_the_mean_size": 9.5, "mean_absolute_difference_in_changes_between_members_as_percent_of_their_mean_size": 111.9}}}, {"quantity": "the reaction energy, in eV", "methods_and_checks": ["Plane-wave PAW DFT on slabs in the DFT code, with no zero-point terms. A learned potential proposed the structures, r²SCAN+rVV10 converged them, and any other method is a single point on those. This sort of step missed our check against measurements. Against 6 measured barriers to the desorption of H₂ from Si, Ge and diamond, and of HCl and HBr from Ge, with zero-point terms added and the lowest of our mechanisms for each, r²SCAN+rVV10 was off by 0.33 eV on average (15% of their mean size), and too high in 4. On the same structures the error was 0.34 eV (15%) in HSE06-D3(BJ), 0.43 eV (19%) in rev-vdW-DF2, 0.49 eV (21%) in RPBE. Of 8 differences over 0.3 eV between those cases, r²SCAN+rVV10 had the right sign in 8, and was off by 0.63 eV (39%) on average. Most of the references rest on desorption peaks with an assumed prefactor, and are uncertain by about 15%. The largest misses, on diamond, are each for one mechanism. RPBE has no dispersion term, so can put a state that dispersion binds, as it does a large adsorbed molecule, far too high. The methods' agreement is therefore also counted without it. A value “on a cluster” is a hybrid's on the slab, corrected to the named method on a cluster that is cut from it, and so isn't independent of that hybrid's."], "members": [{"member": "Br* + H* → HBr(g), at the two atoms of the upper terrace's last dimer (Ge–Br and Ge–H)", "note": "Its own record lists a doubt.", "r²SCAN+rVV10": 2.35, "CCSD(T) on a cluster": 2.29, "HSE06-D3(BJ)": 2.36, "rev-vdW-DF2": 2.02, "RPBE": 1.73, "ωB97M-V on a cluster": 2.43}, {"member": "CH₃* + H* → CH₄(g), at the two atoms of the upper terrace's last dimer (Ge–CH₃ and Ge–H)", "r²SCAN+rVV10": 1.11, "CCSD(T) on a cluster": 1.11, "HSE06-D3(BJ)": 1.11, "rev-vdW-DF2": 0.8, "RPBE": 0.52, "ωB97M-V on a cluster": 1.23}, {"member": "Cl* + H* → HCl(g), at the two atoms of the upper terrace's last dimer (Ge–Cl and Ge–H)", "r²SCAN+rVV10": 2.18, "CCSD(T) on a cluster": 2.08, "HSE06-D3(BJ)": 2.15, "rev-vdW-DF2": 1.85, "RPBE": 1.58, "ωB97M-V on a cluster": 2.25}, {"member": "H* + H* → H₂(g), at the two atoms of the upper terrace's last dimer (Ge–H and Ge–H)", "r²SCAN+rVV10": 1.48, "CCSD(T) on a cluster": 1.46, "HSE06-D3(BJ)": 1.48, "rev-vdW-DF2": 1.11, "RPBE": 1.0, "ωB97M-V on a cluster": 1.61}], "agreement": {"margin": 0.03, "all methods but CCSD(T) on a cluster and RPBE and ωB97M-V on a cluster": {"on_each_member's_sign": {"agree": 4, "disagree": 0}, "on_each_pair's_order": {"agree": 6, "disagree": 0}}, "all methods": {"on_each_member's_sign": {"agree": 4, "disagree": 0}, "on_each_pair's_order": {"agree": 6, "disagree": 0}}, "HSE06-D3(BJ) against r²SCAN+rVV10": {"on_each_member's_sign": {"agree": 4, "disagree": 0}, "on_each_pair's_order": {"agree": 6, "disagree": 0}, "mean_difference": -0.005, "mean_absolute_difference_as_percent_of_the_mean_size": 0.6, "mean_absolute_difference_in_changes_between_members_as_percent_of_their_mean_size": 2.7}, "rev-vdW-DF2 against r²SCAN+rVV10": {"on_each_member's_sign": {"agree": 4, "disagree": 0}, "on_each_pair's_order": {"agree": 6, "disagree": 0}, "mean_difference": -0.335, "mean_absolute_difference_as_percent_of_the_mean_size": 18.8, "mean_absolute_difference_in_changes_between_members_as_percent_of_their_mean_size": 4.1}, "CCSD(T) on a cluster against r²SCAN+rVV10": {"on_each_member's_sign": {"agree": 4, "disagree": 0}, "on_each_pair's_order": {"agree": 6, "disagree": 0}, "mean_difference": -0.045, "mean_absolute_difference_as_percent_of_the_mean_size": 2.5, "mean_absolute_difference_in_changes_between_members_as_percent_of_their_mean_size": 7.7}, "RPBE against r²SCAN+rVV10": {"on_each_member's_sign": {"agree": 4, "disagree": 0}, "on_each_pair's_order": {"agree": 6, "disagree": 0}, "mean_difference": -0.573, "mean_absolute_difference_as_percent_of_the_mean_size": 32.2, "mean_absolute_difference_in_changes_between_members_as_percent_of_their_mean_size": 9.7}, "ωB97M-V on a cluster against r²SCAN+rVV10": {"on_each_member's_sign": {"agree": 4, "disagree": 0}, "on_each_pair's_order": {"agree": 6, "disagree": 0}, "mean_difference": 0.1, "mean_absolute_difference_as_percent_of_the_mean_size": 5.6, "mean_absolute_difference_in_changes_between_members_as_percent_of_their_mean_size": 5.0}}}]}